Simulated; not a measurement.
{"formula": "MgCuZn3", "space_group": "Cmcm", "property": "Bader charges", "method": {"name": "r²SCAN, with Bader's analysis of the density", "program": "our DFT code", "known_error": "In our tests on over 100 crystals, our DFT code's and VASP's mean charges of an element differed by 0.01 e in the median, and by about 0.3 e at most, in perchlorates, where our DFT code's match a calculation with all the electrons."}, "notes": ["A Bader charge is not an oxidation state: in a salt it's usually smaller, and in an alloy it also counts how the atoms share the space.", "Our own script averages the atoms' charges, and gives any maximum of the density on a bond between two like atoms of a non-metal or metalloid to those atoms.", "Electrons between the atoms, as in an electride, count as an atom's unless the density has a maximum there."], "values": {"mean_charges_e": {"Mg": 1.56, "Cu": -0.54, "Zn": -0.34}, "mean_basin_volumes_Å3": {"Mg": 6.6, "Cu": 15.6, "Zn": 18.2}}, "structure": {"cell": {"a": 5.134, "b": 12.204, "c": 4.901}, "sites": [["Mg", "4c", 0, 0.4212, 0.25], ["Cu", "4a", 0, 0, 0], ["Zn", "4c", 0, 0.8227, 0.25], ["Zn", "8g", 0.2484, 0.6473, 0.25]], "relaxed_in": "r²SCAN", "starting_structure": "a calculated one from the Alexandria database"}, "ground_state": {"method": "r²SCAN", "program": "our DFT code", "energy_above_hull_meV_per_atom": 86, "magnetic_order": "none"}, "run_times": {"this_property": ["Our DFT code, r²SCAN single point with Bader charges (10 atoms, 560 k-points): 41 s on 4 vCPUs (AMD EPYC)."]}}